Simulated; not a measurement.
{"formula": "BP", "space_group": "F-43m", "property": "relaxed structure and ground state", "method": {"name": "PBE", "program": "VASP 6.6.1", "in_general": "The crystal is relaxed with density functional theory in VASP, a plane-wave PAW code, using PBE, a GGA functional, with spin. DFT starts from a learned potential's guess (PET-MAD or PET-OMat) where that lies near the starting structure, and from the starting structure too where the guess goes far. A few collinear magnetic orders are tried wherever a moment survives, and the relaxation keeps the starting symmetry unless such an order lowers it. All this is at 0 K, for perfectly ordered crystals, without zero-point energy, spin–orbit coupling, a Hubbard U or long-range dispersion forces. VASP gives the energies, forces and stresses, and our own optimiser moves the atoms and the cell, with the stress corrected for the finite cutoff."}, "structure": {"cell": {"a": 4.549}, "sites": [["B", "4a", 0, 0, 0], ["P", "4c", 0.25, 0.25, 0.25]], "relaxed_in": "PBE", "starting_structure": "a measured one from the Crystallography Open Database", "before_relaxation": {"space_group": "F-43m", "cell": {"a": 4.55}, "sites": [["B", "4a", 0, 0, 0], ["P", "4c", 0.25, 0.25, 0.25]]}}, "values": {"volume_Å3_per_atom": 11.77, "density_g_per_cm3": 2.95, "formation_energy_eV_per_atom": -0.428, "band_gap_eV": 1.25, "least_direct_gap_eV": 3.4, "magnetic_order": "none"}, "measured": ["Measured at an unlisted temperature: a = 4.538 Å (Wyckoff, Crystal Structures, volume 1, 1963; COD 9008835). The relaxed volume is 0.7% larger.", "The calculation began from the structure of COD 1541726 (Nature (London) 179, 1075, 1957)."], "notes_on_the_results": {"notes": ["Relaxed BP: space group F-43m, 2 atoms in the primitive cell, 11.77 Å³ per atom, 2.95 g/cm³", "Neighbours: B has 4 P at 1.97 Å. P has 4 B at 1.97 Å.", "Formation energy: −0.428 eV per atom, from α-rhombohedral B (space group R-3m) and black P (space group Cmce; measured enthalpies start from red P or else from white P, which lies higher).", "Magnetism: no moments survive from a start with parallel spins.", "Band gap (PBE): 1.25 eV, indirect, from Γ to a point near k = (0.82, 0, 0). The least direct gap is 3.40 eV, at Γ. Here k is in the reciprocal axes of the conventional cell."]}, "run_times": {"this_calculation": ["VASP, PBE single point, 2 runs (2 atoms): 3 s (9×9×9 k-mesh) and 6 s (6×6×6 k-mesh, spin-polarised, light settings) on 16 vCPUs (AMD EPYC).", "The learned potential PET-OMat, finite-difference Hessian to precondition DFT's relaxation (2 atoms): 8 s on 4 vCPUs (AMD EPYC).", "VASP, PBE relaxation (2 atoms, 6×6×6 k-mesh, 2 steps): 6 s on 16 vCPUs (AMD EPYC).", "VASP, PBE single point with band energies (2 atoms, 7×7×7 k-mesh, bands at 116 k-points): 7 s on 16 vCPUs (AMD EPYC).", "Together these used 6.4 vCPU-minutes."]}}